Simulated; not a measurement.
{"formula": "LaRh3Si2", "space_group": "Imma", "property": "surface energy and work function", "of": {"face": "(1 1 0)", "termination": "half a plane of Rh, with Si at 0.45 Å beneath it as cut"}, "method": {"name": "r²SCAN on a slab", "program": "our DFT code", "known_error": "In our r²SCAN tests, work functions were 0.2 eV too low on average and up to 0.7 (37 faces of 16 crystals), and five elements' mean surface energies within 21% of measurement; compounds' are untested."}, "notes": ["The surface stress is rough: in our test on one face of a metal, it went from 0.8 to 1.9 N/m with the mesh and the thickness.", "The cut leaves half of one plane on each side, and a face that ends in a whole plane can have very different values.", "The cut breaks 17.6 La–Rh (3.13 to 3.58 Å), 17.6 Rh–Si (2.42 to 2.48 Å), 8.8 Rh–Rh (2.84 to 3.09 Å), 5.9 La–Si (3.25 Å) and 2.9 La–La (3.60 Å) bonds per nm², for the two new faces together.", "The slab is bare and stoichiometric. A learned potential (PET-OMat) chose its cut and starting positions, from which r²SCAN relaxed it, with its middle held. A reconstruction may have been missed, and no other thickness was tried."], "values": {"surface_energy_J_per_m2": 1.84, "work_function_eV": 4.1, "tensile_surface_stress_averaged_over_directions_N_per_m": 1.2, "outer_atoms_move_out_from_slab_middle_A": {"Rh": -0.33}}, "structure": {"cell": {"a": 7.143, "b": 9.804, "c": 5.628}, "sites": [["La", "4e", 0, 0.25, 0.7096], ["Rh", "4c", 0.25, 0.25, 0.25], ["Rh", "8f", 0.2837, 0, 0], ["Si", "8h", 0, 0.0776, 0.1975]], "relaxed_in": "r²SCAN", "starting_structure": "a calculated one from the Materials Project", "slab": {"atoms": 48, "thickness_A": 11.5, "surface_cell": {"a": 6.69, "b": 10.39, "gamma": 79.2}}}, "ground_state": {"method": "r²SCAN", "program": "our DFT code", "energy_above_hull_meV_per_atom": 0, "magnetic_order": "none"}, "notes_on_the_results": {"notes": ["Another cut of this face gives 1.91 J/m², as the mean of its two sides.", "The remaining notes are on the crystal's structure and ground state.", "An estimate puts this formula's other structure higher. It rests on a stored DFT result in ABINIT's r²SCAN, shifted by a fit to the scale of our DFT code's r²SCAN. Only the shift depends on a structure that a learned potential relaxed."]}, "run_times": {"this_property": ["The learned potential PET-OMat, first guess at the structure, which DFT may not use (12 atoms): 7 s on 4 vCPUs (Intel Xeon).", "The learned potential PET-OMat, screening and relaxations of candidate slabs, 3 runs (at most 112 atoms): from 46 s (1 face) to 3.4 min (12 faces) on 16 vCPUs, summing to 5.1 min.", "Our DFT code, r²SCAN relaxation in a fixed cell, 6 runs (cell with vacuum): from 55 s (36 atoms, 42 k-points, 6 steps) to 2.5 min (72 atoms, 16 k-points, 6 steps) on 16 vCPUs (AMD EPYC), summing to 8.3 min.", "Our DFT code, r²SCAN single point, 11 runs: from 24 s (12 atoms, 1,215 k-points) to 1.9 min (72 atoms, 36 k-points, cell with vacuum) on 16 vCPUs (AMD EPYC), summing to 12 min.", "Together these used 6.8 vCPU-hours.", "These runs were for 6 cuts of its faces together."]}}